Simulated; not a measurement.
{"formula": "In2Ga5Al", "space_group": "P-1", "property": "electric field gradients and quadrupole couplings", "method": {"name": "r²SCAN", "program": "dft", "known_error": "In our tests on 74 crystals, 83 quadrupole couplings of various elements lay typically 10% from the measured ones, and within 25% four times in five, though small ones can be far off."}, "notes": ["The gradients are for atoms at rest. Vzz is the tensor's principal value of largest size. A coupling is the size of eQVzz/h, for the isotope's tabulated quadrupole moment Q (Stone, IAEA, INDC(NDS)-0833, 2021). A site's number counts its element's sites in the structure's order.", "Spin–orbit coupling is left out, which can move the gradients at and beside In. In our tests it moved some heavy elements' by next to nothing, and Bi's in Bi₂Se₃ by over half."], "caution": "Some of these results are doubtful; see the notes after them.", "structure": {"cell": {"a": 4.397, "b": 6.038, "c": 6.588, "alpha": 81.88, "beta": 76.18, "gamma": 76.08}, "sites": [["In", "2i", 0.2531, 0.4889, 0.7498], ["Ga", "1a", 0, 0, 0], ["Ga", "2i", 0.1148, 0.7936, 0.377], ["Ga", "2i", 0.3752, 0.214, 0.1328], ["Al", "1f", 0.5, 0, 0.5]], "relaxed_in": "r²SCAN", "starting_structure": "a calculated one from the Alexandria database"}, "values": {"sites": {"In": {"Vzz_1e21_V_per_m2": -9.0, "asymmetry": 0.09, "isotope": "115In", "quadrupole_coupling_size_MHz": 168, "highest_NQR_line_MHz": 28.0}, "Ga1": {"Vzz_1e21_V_per_m2": -7.14, "asymmetry": 0.18, "isotope": "69Ga", "quadrupole_coupling_size_MHz": 29.5, "highest_NQR_line_MHz": 14.8}, "Ga2": {"Vzz_1e21_V_per_m2": -7.13, "asymmetry": 0.32, "isotope": "69Ga", "quadrupole_coupling_size_MHz": 29.5, "highest_NQR_line_MHz": 15.0}, "Ga3": {"Vzz_1e21_V_per_m2": -6.88, "asymmetry": 0.12, "isotope": "69Ga", "quadrupole_coupling_size_MHz": 28.5, "highest_NQR_line_MHz": 14.3}, "Al": {"Vzz_1e21_V_per_m2": -2.39, "asymmetry": 0.13, "Vzz_axis": "at 34° to its shortest bond (to Ga)", "isotope": "27Al", "quadrupole_coupling_size_MHz": 8.49, "highest_NQR_line_MHz": 2.54}}}, "ground_state": {"method": "r²SCAN", "program": "dft", "energy_above_hull_meV_per_atom": 96, "magnetic_order": "none"}, "notes_on_the_results": {"notes": ["By Löwdin's projections, Al's p orbital along the axis of Vzz holds 0.71 electrons, and the two across it 0.59 each on average. These counts move charge from anions to cations, so they compare only between sites with like neighbours, and to about 0.03 electron. In our tests an imbalance of under 0.2 electron followed the gradient poorly.", "At In, Ga1, Ga2 and Ga3, a coarser mesh of k-points may change the gradient by up to a quarter, or by 0.04 × 10²¹ V/m² where it is small."]}, "run_times": {"this_property": ["r²SCAN single point with electric field gradients, 2 runs (8 atoms): 33 s (1,320 k-points) and 55 s (2,660 k-points) on 16 vCPUs (AMD EPYC).", "r²SCAN single point (8 atoms, 528 k-points): 24 s on 16 vCPUs (AMD EPYC).", "Together these used 30 vCPU-minutes."]}}